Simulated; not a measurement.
{"step": "IrF2* → IrF* + F*", "face": "Ir(211)", "about": "Part of a network of reactions for the thermal atomic layer deposition of Ir on itself. The slab was cut from the crystal at rev-vdW-DF2's lattice (a = 3.859 Å), and is 8.5 Å thick, with its lowest 50% of atoms held. It has (111) terraces three atoms wide, between (100) steps. In rev-vdW-DF2's tests of this slab with Cl, CO and an adatom, a finer k-mesh than the energies' moved an energy of adsorption by up to 0.008 eV (0.4%), a wider cell (where the site was the same) by 0.009 eV (0.5%), and more held layers by 0.02 eV (1.2%), where the percentages are of those energies' mean size.", "method": "Plane-wave PAW DFT in our DFT code. rev-vdW-DF2 made the structures and vibrations, from starts that learned potentials proposed, and r²SCAN+rVV10, optB88-vdW and RPBE are single points on those structures. optB88-vdW is close kin to rev-vdW-DF2, so their agreement shows little, and RPBE has no dispersion, so it binds large fragments too weakly. A star marks what is adsorbed. Each fragment is alone in its cell on a clean face, where a film that grows is crowded and rough. Energies are electronic, with no zero-point energy unless they say so. The slab is Ir72, with its lowest 36 atoms held, in a cell of 1.09 nm² by 25 Å, with a dipole correction. Its k-mesh is 2×2 shifted for structures and 3×3 shifted for energies, which are extrapolated from a Gaussian smearing of 0.2 eV. Each energy had a search for lower electronic states. rev-vdW-DF2's also tested for a magnet, and the other methods have spin only where it found one. Wavenumbers are with the slab held still, so by the reduced mass the stretch of a bond to one of its atoms is too low, by up to about half where that atom is much the lighter. Reactants and products are each at their lowest found, and apart, from runs that aren't among those timed here. Atoms count as bonded within 1.22 times the sum of their covalent radii plus 0.1 Å, and hollows of different stacking aren't told apart.", "search": "The learned potential PET-MAD began 18 scans and 40 guesses with the bonds half made, and refined the lowest, which it also tried at 24 other places. Another learned potential climbed from 32 copies of the lowest tops. DFT tried 3 of the lowest paths, and a lower one may exist. Moves between sites and conformers are taken to be faster than the step. One calculator jumped between all these structures, which is the likely cause of any warning on its trajectory's energy.", "known_errors": ["Against 15 barriers of small molecules on Ru, Rh, Ir and NiAl, derived from measurements (three are those of functionals that match molecular beams, one of them RPBE), the mean absolute error was 0.41 eV (46% of the mean size) in rev-vdW-DF2, 0.50 (55%) in r²SCAN+rVV10, 0.35 (39%) in optB88-vdW and 0.16 (18%) in RPBE. On average rev-vdW-DF2 put the 7 from the gas 0.56 eV (77%) too low, the 5 splittings on the surface 0.29 eV (31%) too low and the 3 recombinations 0.28 eV (22%) too high. In rev-vdW-DF2, 29 differences between them of over 0.2 eV (0.87 on average) were 58% off, and 86% had the right sign. So rev-vdW-DF2 missed our pass mark (0.2 eV and 25%, with differences under 50% off and 85% right in sign). RPBE met it. Trends between faces are barely tested. No measured case had a halogen, a precursor or a large ligand, or was on Mo or a silicide.", "In all 26 whole reactions that were checked against tabulated enthalpies (of metal halides, carbonyls and RuO₄), all four methods put the way from the gaseous precursor to the film too far uphill, by a mean 1.6 to 1.9 eV a molecule (47% to 57% of the mean size). Their spread doesn't show this error, and how it's shared among the steps is unknown.", "A random 162 steps were searched again on PET-MAD alone, about three times as hard and from another seed. In rev-vdW-DF2 its top was over 0.1 eV lower (about 14% of a typical barrier) in 24, and that much higher in 11. Only 10 of the lower ones were converged saddles that lead to the products, and those were at most 0.5 eV lower.", "As a test of the program alone, VASP made r²SCAN+rVV10 single points on the same structures for 1099 steps of smaller fragments without spin. Its barriers differed from our DFT code's by a mean 0.004 eV (0.6% of their mean size), and by at most 0.03."], "outcome": "In DFT a rough band between a minimum of the reactants and one of the products showed no saddle above both, so the top is the highest minimum on it.", "top_above_the_reactants_eV": {"rev-vdW-DF2": 0.06, "r²SCAN+rVV10": 0.19, "optB88-vdW": 0.05, "RPBE": -0.05, "range": "0.24 eV, of values near zero (0.14 eV without RPBE)"}, "reaction_energy_eV": {"rev-vdW-DF2": -0.81, "r²SCAN+rVV10": -0.77, "optB88-vdW": -0.79, "RPBE": -0.89, "range": "0.12 eV, 15% of their mean size (0.04 eV without RPBE)", "signs": "agree"}, "rates": {"about": "By transition-state theory, at kT/h over the highest in free energy of the top and the two sides, with no tunnelling, diffusion or count of equivalent paths. Where two fragments meet, a constant is per site, and is to be multiplied by both coverages. The adsorbate's atoms vibrate harmonically on a rigid slab, with imaginary modes and those under 50 cm⁻¹ raised to that, which understates the entropy of what is loosely bound.", "°C": [200, 300, 400], "forward": {"rev-vdW-DF2_zero_point_change_to_the_top_eV": 0.0, "rev-vdW-DF2_prefactor_over_the_top_at_300_°C_per_s": "3.1e+13", "log10_rate_constant_per_s": {"rev-vdW-DF2": [12.8, 13.0, 13.1], "r²SCAN+rVV10": [11.4, 11.8, 12.1], "optB88-vdW": [12.9, 13.1, 13.1], "RPBE": [13.0, 13.1, 13.1], "range": [1.6, 1.3, 1.0], "range_without_RPBE": [1.5, 1.3, 1.0]}}, "backward": {"rev-vdW-DF2_zero_point_change_to_the_top_eV": 0.0, "rev-vdW-DF2_prefactor_over_the_top_at_300_°C_per_s": "1.9e+13", "log10_rate_constant_per_s": {"rev-vdW-DF2": [3.9, 5.6, 6.8], "r²SCAN+rVV10": [2.9, 4.8, 6.1], "optB88-vdW": [4.2, 5.8, 6.9], "RPBE": [3.3, 5.0, 6.3], "range": [1.3, 1.0, 0.8], "range_without_RPBE": [1.3, 1.0, 0.8]}}}, "in_rev-vdW-DF2": {"apart": {"IrF2*": "Ir to 5 Ir; F to 1 Ir", "IrF*": "Ir to 5 Ir", "F*": "F to 2 Ir"}, "along_the_path": {"before": {"eV_against_the_top_on_the_structures_mesh": 0.0, "parting_Ir1–F3_Å": 1.94, "bonded": "Ir to 5 Ir"}, "top": {"eV_against_the_top_on_the_structures_mesh": 0.0, "parting_Ir1–F3_Å": 1.94, "bonded": "Ir to 5 Ir"}, "after": {"eV_against_the_top_on_the_structures_mesh": -0.66, "parting_Ir1–F3_Å": 3.58, "bonded": "Ir to 5 Ir; F to 2 Ir"}}, "at_the_top": {"bonds_to_the_slab_Å": {"Ir1–Ir(s)": [2.57, 2.57, 2.61, 2.61, 2.84]}, "own_bonds_Å": {"Ir1–F2": 1.94, "Ir1–F3": 1.94}, "bader_charge_e": -0.35, "bader_charges_e": {"Ir1": 0.75, "F2": -0.55, "F3": -0.55}, "work_function_eV": {"clean": 5.53, "with_it": 6.33}, "d_band_centre_of_the_bonded_atoms_when_clean_eV": -2.1, "largest_move_of_a_slab_atom_Å": 0.07, "wavenumbers_cm-1": "41 74 78 98 122 143 223 512 556", "structure_Å": "Ir1 0.00 0.00 0.83; F2 1.39 -0.35 2.14; F3 -0.66 1.21 2.19; Ir(s) 1.22 -0.73 -1.32; Ir(s) -0.95 1.04 -1.32; Ir(s) 1.53 1.86 -0.68; Ir(s) -2.36 -0.74 0.02; Ir(s) -0.24 -2.47 0.03"}}, "notes": ["Another path has a saddle in rev-vdW-DF2, at +0.11 eV from this top.", "In RPBE the top lies below the reactants or the products, so the barrier is only the rise to the higher of those."], "run_times": ["a search for a fragment's poses with the learned potential PET-MAD (75 atoms): 497 s on 16 vCPUs (AMD EPYC).", "a search for a step's saddles with the learned potential PET-MAD (75 atoms): 903 s on 16 vCPUs (Intel Xeon).", "rev-vdW-DF2 search for a saddle and its ends in our DFT code, with the learned potential PET-MAD choosing the steps, 2 runs (75 atoms): 445 to 9,107 s each on 16 vCPUs (Intel Xeon).", "rev-vdW-DF2 relaxation of a slab in our DFT code (72 atoms): 37 s on 16 vCPUs (AMD EPYC).", "rev-vdW-DF2 single point on a slab in our DFT code, with a search for lower electronic states, 3 runs (72 to 75 atoms): 23 to 562 s each on 16 vCPUs (AMD EPYC, Intel Xeon).", "r²SCAN+rVV10 single point on a slab in our DFT code, with a search for lower electronic states, 2 runs (72 to 75 atoms): 120 to 167 s each on 16 vCPUs (AMD EPYC).", "optB88-vdW single point on a slab in our DFT code, with a search for lower electronic states, 2 runs (72 to 75 atoms): 48 to 92 s each on 16 vCPUs (AMD EPYC).", "RPBE single point on a slab in our DFT code, with a search for lower electronic states, 2 runs (72 to 75 atoms): 37 to 91 s each on 16 vCPUs (AMD EPYC, Intel Xeon).", "searches for saddles and their ends with a learned potential, and not DFT (75 atoms): 21 s on one shared H100.", "rev-vdW-DF2 force constants of an adsorbate by finite differences in our DFT code (75 atoms): 347 s on 16 vCPUs (AMD EPYC)."]}